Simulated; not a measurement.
{"formula": "Rb3Cu8S6", "space_group": "C2/m", "property": "plasma frequency and Fermi velocity", "method": {"name": "r²SCAN", "program": "The DFT code and BoltzTraP2 26.3.1", "known_error": "In our tests on 28 metals, its plasma frequencies missed the measured ones by 13% in the median and were mostly too high, most of all in the magnets Fe and FeSn, at 1.7 and 2.6 times the measured."}, "notes": ["BoltzTraP2 interpolated the bands from 1357 irreducible k-points. The sums over the Fermi surface are at 300 K, without spin–orbit coupling. The plasma frequency is Drude's, unscreened. All electrons are taken to have one mean free path λ, which isn't calculated. Correlations that make electrons heavier are left out."], "structure": {"cell": {"a": 17.852, "b": 3.86, "c": 9.955, "beta": 107.93}, "sites": [["Rb", "2a", 0, 0, 0], ["Rb", "4i", 0.1923, 0, 0.2999], ["Cu", "4i", 0.0159, 0, 0.6393], ["Cu", "4i", 0.1968, 0, 0.9119], ["Cu", "4i", 0.405, 0, 0.2061], ["Cu", "4i", 0.4125, 0, 0.4627], ["S", "4i", 0.1497, 0, 0.6538], ["S", "4i", 0.3361, 0, 0.9805], ["S", "4i", 0.4609, 0, 0.6999]], "relaxed_in": "r²SCAN", "starting_structure": "a measured one from the Crystallography Open Database"}, "values": {"plasma_frequency_eV": 1.45, "rms_fermi_velocity_1e5_m_per_s": 2.09, "resistivity_times_mean_free_path_1e-16_ohm_m2": 51.6, "lowest_plasma_frequency_eV": 0.45, "highest_plasma_frequency_eV": 2.08, "resistivity_times_mean_free_path_along_best_axis_1e-16_ohm_m2": 26.5, "resistivity_times_mean_free_path_along_worst_axis_1e-16_ohm_m2": 410}, "ground_state": {"method": "r²SCAN", "program": "dft", "energy_above_hull_meV_per_atom": 27, "magnetic_order": "none"}, "notes_on_the_results": {"notes": ["The plasma frequency is 2.08 eV along b, 1.32 at 26° from [101] and 0.45 at 7° from [10−1], with a root mean square of 1.45. On their own k-mesh, these sums have 0.35 states per eV and atom at the Fermi level.", "The resistivity times λ is 26.5 × 10⁻¹⁶ Ω m² along b, 55.6 at 26° from [101] and 410 at 7° from [10−1], with a harmonic mean of 51.6."]}, "run_times": {"this_property": ["r²SCAN single point with band energies, 8 runs (17 atoms, 160 k-points): from 18 s (bands at 69 k-points) to 52 s (bands at 514 k-points) on 16 vCPUs (AMD EPYC), summing to 5.0 min.", "BoltzTraP2, band interpolation and Boltzmann transport, 4 runs (17 atoms, 6 bands): from 3 s (69 irreducible k-points) to 12 s (1,357 irreducible k-points) on 4 vCPUs (AMD EPYC), summing to 22 s.", "Together these used 81 vCPU-minutes."]}}